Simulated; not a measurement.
{"formula": "SrCuMg30O32", "space_group": "P4/mmm", "property": "refractive index and optical absorption", "method": {"name": "r²SCAN by independent particles, moved to HSE06's gap, without excitons, local fields, phonons or spin–orbit coupling", "program": "dft", "known_error": "We have no test on magnets, and in our tests on 54 other crystals with direct gaps over 1.2 eV, it missed the refractive index measured below the gap by 3% on average."}, "notes": ["The onsets share the error of HSE06's gap. In our tests on nine magnetic oxides of copper, HSE06's gap was always wider than the measured one, by 1.4 eV on average.", "The remaining notes are on the crystal's structure and ground state.", "r²SCAN can choose the wrong magnetic order, or give one to a crystal that really has none."], "caution": "Some of these results are doubtful; see the notes after them.", "values": {"refractive_index_at_long_wavelengths": 1.66, "electronic_permittivity": 2.75, "refractive_index_at_589_nm": 1.67, "refractive_index_at_589_nm_by_polarisation": {"across c": 1.67, "along c": 1.68}, "birefringence_at_long_wavelengths": 0.012, "birefringence_at_589_nm": 0.015, "abbe_number": 73, "onset_of_direct_absorption_at_1_per_μm_eV": 4.53, "onset_above_band_gap_eV": 0.57, "onset_of_direct_absorption_at_10_per_μm_eV": 4.57, "direct_absorption_at_589_nm_per_μm": 0, "efficiency_of_an_ideal_solar_cell_0.5_μm_thick_by_direct_absorption_percent": 0.0}, "structure": {"cell": {"a": 8.521, "c": 8.443}, "sites": [["Sr", "1a", 0, 0, 0], ["Cu", "1b", 0, 0, 0.5], ["Mg", "1c", 0.5, 0.5, 0], ["Mg", "1d", 0.5, 0.5, 0.5], ["Mg", "2e", 0, 0.5, 0.5], ["Mg", "2f", 0, 0.5, 0], ["Mg", "4j", 0.2552, 0.2552, 0], ["Mg", "4k", 0.2498, 0.2498, 0.5], ["Mg", "8s", 0.2565, 0, 0.2561], ["Mg", "8t", 0.2507, 0.5, 0.2509], ["O", "2g", 0, 0, 0.2744], ["O", "2h", 0.5, 0.5, 0.2506], ["O", "4i", 0, 0.5, 0.2525], ["O", "4l", 0.2698, 0, 0], ["O", "4m", 0.2604, 0, 0.5], ["O", "4n", 0.2538, 0.5, 0], ["O", "4o", 0.2517, 0.5, 0.5], ["O", "8r", 0.2494, 0.2494, 0.2498]], "relaxed_in": "r²SCAN", "starting_structure": "a calculated one from the Materials Project"}, "ground_state": {"method": "r²SCAN", "program": "dft", "energy_above_hull_meV_per_atom": 50, "magnetic_order": "antiferromagnetic"}, "notes_on_the_results": {"notes": ["Every transition is moved up by 2.58 eV, which makes the least direct gap 3.98 eV, as in HSE06. The band gap in HSE06 is 3.96 eV, and without phonons nothing is absorbed between the two. The calculated cell, of 128 atoms, is nearly 64 copies of a smaller one, whose bands it folds together, so the least direct gap here may be an indirect gap of that smaller cell.", "The transition across r²SCAN's least direct gap is forbidden or nearly so: its Kane energy 2|p|²/m is under 0.01 eV. No transition at that point up to 3.0 eV higher has a mean Kane energy of 1 eV.", "Direct absorption that is under 1 per μm, but can still matter in a thick piece, begins at the least direct gap of 3.98 eV.", "Some polarisation reaches 1 per μm at 4.52 eV, and each has done so by 5.47 eV. But they don't all reach it at once until 5.92 eV. By axis, it is first reached at 5.47 eV across c and 4.52 eV along c.", "Up to 11 eV, the mean ε₂, smoothed by 0.1 eV, has peaks of 0.27 at 4.6 eV and 0.28 at 6.8 eV.", "The shift exceeds the gap that it corrects, so the strength of the absorption near the edge is uncertain. Where that absorption is strong, the index is uncertain too, even at long wavelengths. In a magnet one shift for all transitions is crude, and those within an ion's own shell, which colour many such crystals, are missing.", "The remaining notes are on the crystal's structure and ground state.", "Without a U, the gap in r²SCAN of a compound with moments on an open d shell can be several times too narrow."]}, "run_times": {"this_property": ["HSE06 single point with band energies (128 atoms, 4 k-points, bands at 1 k-point, spin-polarised): 1.9 min on 32 vCPUs (Intel Xeon).", "r²SCAN single point with independent-particle optics (128 atoms, 54 k-points, 832 bands, k·p interpolation between the k-points, spin-polarised): 6.6 min on 16 vCPUs (AMD EPYC).", "r²SCAN single point with independent-particle optics (128 atoms, 54 k-points, 1 k-point for the optics, 161 empty bands, spin-polarised): 4.8 min on 16 vCPUs (AMD EPYC).", "Together these used 4.0 vCPU-hours."]}}